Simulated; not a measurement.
{"formula": "Sr2ZrO4", "space_group": "Pbam", "property": "spin–orbit splittings at the band edges", "method": {"name": "r²SCAN with spin–orbit coupling", "program": "dft", "known_error": "In our tests on 11 semiconductors with no atom heavier than tellurium, r²SCAN's split-off energies were typically 5% under the measured ones (in Carrier and Wei, arXiv:cond-mat/0403409), while its gaps are usually too narrow, and its spin splittings have had only one test against measurement (Sakano et al., arXiv:1205.3005)."}, "notes": ["The bands, and so the gap, were made self-consistent with spin–orbit coupling, with no atom moved.", "The crystal has an inversion, which with time reversal keeps every level twofold, so no band's spins are split.", "The remaining notes are on the crystal's structure and ground state.", "The gap in r²SCAN is typically 20 to 30% too narrow, by our tests."], "caution": "The crystal's structure or ground state is in some doubt; see the notes after the results.", "structure": {"cell": {"a": 6.053, "b": 10.25, "c": 3.381}, "sites": [["Sr", "4g", 0.0669, 0.3203, 0], ["Zr", "2b", 0, 0, 0.5], ["O", "4g", 0.2144, 0.0459, 0], ["O", "4h", 0.1324, 0.8139, 0.5]], "relaxed_in": "r²SCAN", "starting_structure": "a calculated one from the Open Quantum Materials Database"}, "values": {"r²SCAN_gap_without_the_coupling_eV": 4.07, "r²SCAN_gap_with_the_coupling_eV": 4.07, "valence_top_at": "Γ", "conduction_bottom_at": "Γ", "valence_spin_splitting_meV": 0, "valence_spin_splitting_coefficient_α_eV_Å": 0, "conduction_spin_splitting_meV": 0, "conduction_spin_splitting_coefficient_α_eV_Å": 0}, "ground_state": {"method": "r²SCAN", "program": "dft", "energy_above_hull_meV_per_atom": 30, "magnetic_order": "none"}, "notes_on_the_results": {"notes": ["Without the coupling, neither edge is a threefold level that lies clear of the other bands, so no split-off energy is given.", "The remaining notes are on the crystal's structure and ground state.", "Another structure of this formula, one built by analogy in space group P4_2/ncm, lies 15 meV per atom below the crystal."]}, "run_times": {"this_property": ["r²SCAN+SOC single point with band energies (14 atoms, 48 k-points, with a search for the band edges): 2.3 min on 16 vCPUs (Intel Xeon)."]}}